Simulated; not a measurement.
{"formula": "CdF2", "space_group": "Fm-3m", "property": "relaxed structure and ground state", "method": {"name": "BEEF-vdW", "program": "VASP 6.6.1", "in_general": "The crystal is relaxed with density functional theory in VASP, a plane-wave PAW code, using BEEF-vdW, a nonlocal van der Waals functional that was trained on molecules, solids and surfaces, with spin. DFT starts from a learned potential's guess (PET-MAD or PET-OMat) where that lies near the starting structure, and from the starting structure too where the guess goes far. A few collinear magnetic orders are tried wherever a moment survives, and the relaxation keeps the starting symmetry unless such an order lowers it. All this is at 0 K, for perfectly ordered crystals, without zero-point energy, spin–orbit coupling or a Hubbard U. VASP gives the energies, forces and stresses, and our own optimiser moves the atoms and the cell, with the stress corrected for the finite cutoff."}, "values": {"volume_Å3_per_atom": 14.0, "density_g_per_cm3": 5.95, "formation_energy_eV_per_atom": -2.313, "band_gap_eV": 3.09, "least_direct_gap_eV": 3.7, "magnetic_order": "none"}, "structure": {"cell": {"a": 5.518}, "sites": [["Cd", "4a", 0, 0, 0], ["F", "8c", 0.25, 0.25, 0.25]], "relaxed_in": "BEEF-vdW", "starting_structure": "a measured one from the Crystallography Open Database", "before_relaxation": {"space_group": "Fm-3m", "cell": {"a": 5.388}, "sites": [["Cd", "4a", 0, 0, 0], ["F", "8c", 0.25, 0.25, 0.25]]}}, "measured": ["Measured at an unlisted temperature: a = 5.388 Å (Wyckoff, Crystal Structures, volume 1, 1963; COD 9009006). The relaxed volume is 7.4% larger."], "notes_on_the_results": {"notes": ["Relaxed CdF₂: space group Fm-3m, 3 atoms in the primitive cell, 14.00 Å³ per atom, 5.95 g/cm³", "Neighbours: Cd has 8 F at 2.39 Å [CdF₈ cube]. F has 4 Cd at 2.39 Å. The shortest Cd–Cd distance is 3.90 Å.", "Formation energy: −2.313 eV per atom, from hcp Cd (space group P6_3/mmc) and F₂ molecules.", "Magnetism: no moments survive from a start with parallel spins.", "Band gap (BEEF-vdW): 3.09 eV, indirect, from W to Γ. The least direct gap is 3.70 eV, at Γ."]}, "run_times": {"this_calculation": ["VASP, BEEF-vdW single point, 2 runs (3 atoms): 13 s (5×5×5 k-mesh, spin-polarised, light settings) and 17 s (8×8×8 k-mesh) on 16 vCPUs (AMD EPYC).", "The learned potential PET-OMat, finite-difference Hessian to precondition DFT's relaxation (3 atoms): 11 s on 4 vCPUs (AMD EPYC).", "VASP, BEEF-vdW relaxation (3 atoms, 5×5×5 k-mesh, 3 steps): 34 s on 16 vCPUs (AMD EPYC).", "VASP, BEEF-vdW single point with band energies (3 atoms, 6×6×6 k-mesh, bands at 83 k-points): 27 s on 16 vCPUs (Intel Xeon).", "Together these used 25 vCPU-minutes."]}}